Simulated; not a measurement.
{"formula": "Sr2SnSe4", "space_group": "P2_1/c", "property": "electric field gradients and quadrupole couplings", "method": {"name": "r²SCAN+rVV10", "program": "dft", "known_error": "In our tests on 74 crystals, 83 quadrupole couplings of various elements lay typically 10% from the measured ones, and within 25% four times in five, though small ones can be far off."}, "notes": ["The gradients are for atoms at rest. Vzz is the tensor's principal value of largest size. A coupling is the size of eQVzz/h, for the isotope's tabulated quadrupole moment Q (Stone, IAEA, INDC(NDS)-0833, 2021). A site's number counts its element's sites in the structure's order.", "Spin–orbit coupling is left out, which can move the gradients at and beside Sn. In our tests it moved some heavy elements' by next to nothing, and Bi's in Bi₂Se₃ by over half.", "The remaining notes are on the crystal's structure and ground state.", "The gap in r²SCAN+rVV10 is typically 20 to 30% too narrow, by our tests."], "caution": "Some of these results are doubtful; see the notes after them.", "values": {"sites": {"Sr1": {"Vzz_1e21_V_per_m2": 2.74, "asymmetry": 0.21, "Vzz_axis": "at 66° to its shortest bond (to Se)", "isotope": "87Sr", "quadrupole_coupling_size_MHz": 20.2, "highest_NQR_line_MHz": 3.36}, "Sr2": {"Vzz_1e21_V_per_m2": -3.78, "asymmetry": 0.46, "Vzz_axis": "at 37° to its shortest bond (to Se)", "isotope": "87Sr", "quadrupole_coupling_size_MHz": 27.9, "highest_NQR_line_MHz": 4.57}, "Sn": {"Vzz_1e21_V_per_m2": 3.47, "asymmetry": 0.97}, "Se1": {"Vzz_1e21_V_per_m2": 31.2, "asymmetry": 0.08}, "Se2": {"Vzz_1e21_V_per_m2": 29.1, "asymmetry": 0.39}, "Se3": {"Vzz_1e21_V_per_m2": 32.2, "asymmetry": 0.26}, "Se4": {"Vzz_1e21_V_per_m2": 29.9, "asymmetry": 0.09}}}, "structure": {"cell": {"a": 8.065, "b": 9.299, "c": 11.871, "beta": 112.27}, "sites": [["Sr", "4e", 0.045, 0.1614, 0.3484], ["Sr", "4e", 0.4204, 0.1342, 0.1696], ["Sn", "4e", 0.2915, 0.6821, 0.9849], ["Se", "4e", 0.0397, 0.6432, 0.4412], ["Se", "4e", 0.2497, 0.6103, 0.7709], ["Se", "4e", 0.2568, 0.0212, 0.6156], ["Se", "4e", 0.4161, 0.1824, 0.9042]], "relaxed_in": "r²SCAN+rVV10", "starting_structure": "a guess, made by putting other elements into another crystal's structure, and relaxing or resizing it with learned potentials"}, "ground_state": {"method": "r²SCAN+rVV10", "program": "dft", "energy_above_hull_meV_per_atom": 37, "magnetic_order": "none"}, "notes_on_the_results": {"notes": ["Where the asymmetry is near 1, Vzz's sign and axis say little.", "The remaining notes are on the crystal's structure and ground state.", "Another structure of this formula, one built by analogy with a form of Sr₂GeSe₄, in space group Ama2, lies 24 meV per atom below the crystal."]}, "run_times": {"this_property": ["r²SCAN+rVV10 single point with electric field gradients (28 atoms, 48 k-points): 18 s on 16 vCPUs (AMD EPYC)."]}}